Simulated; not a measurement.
{"title": "Co-reactant's ligand exchange, on AlN(10-10), with one NH₂ on each top Al and one H on each top N: first AlMe₂(OiPr) monomer binds at N–H and loses Me as CH₄; and in this step NH₃ replaces the grafted group's Me with NH₂, releasing CH₄, helped by one NH₃ from the gas, which passes the proton on", "sort": "co-reactant's ligand exchange", "process": "Steps of this sort occur in a co-reactant's half-cycle of atomic layer deposition. These molecules and this surface are one of many combinations that were calculated for comparison, and need not be a working process.", "equation": "N–AlMe(OiPr)* + NH₃ + NH₃ → N–Al(NH₂)(OiPr)* + CH₄ + NH₃", "notation": "A star marks what is bound to the surface. The atoms before a grafted atom count the surface's hydrogens that its ligands have taken, and it may be bonded to more. Me is methyl and OiPr is isopropoxo. Energies from the gas include the helping molecule's own adsorption.", "surface": "AlN(10-10), with one NH₂ on each top Al and one H on each top N, carrying the product of N–H* + AlMe₂(OiPr) → N–AlMe(OiPr)* + CH₄. Its Al atom is bonded to one N and one NH₂ of the face's own", "molecules": ["AlMe₂(OiPr), isopropoxodimethylaluminium (DMAI)", "NH₃, ammonia", "CH₄, methane"], "series": [{"series": "on several surfaces: first AlMe₂(OiPr) monomer binds at X–H and loses Me as CH₄; and in this step NH₃ replaces the grafted group's Me with NH₂, releasing CH₄, helped by one NH₃ from the gas, which passes the proton on", "what_changes": "the surface", "here": "AlN(10-10), with one NH₂ on each top Al and one H on each top N"}, {"series": "on AlN(10-10), with one NH₂ on each top Al and one H on each top N: first a precursor of Al binds at N–H and loses Me as CH₄; and in this step NH₃ replaces the grafted group's Me with NH₂, releasing CH₄, helped by one NH₃ from the gas, which passes the proton on", "what_changes": "the rest of the precursor", "here": "AlMe₂(OiPr) monomer"}, {"series": "on AlN(10-10), with one NH₂ on each top Al and one H on each top N: first AlMe₂(OiPr) monomer binds at N–H and loses Me as CH₄; and in this step NH₃ replaces the grafted group's Me with NH₂, releasing CH₄, with or without a helper, whose own adsorption counts in energies from the gas", "what_changes": "the helping molecule", "here": "one NH₃ from the gas, which passes the proton on"}], "method": {"slab": "The slab was cut from the bulk crystal, with 4 bilayers and the same ending on its back. That and the lowest 2 bilayers are held. The best arrangements from annealing with the learned potential PET-MAD-S were at most 0.01 eV lower in DFT. The cell has r²SCAN+rVV10's own lattice constants. For this record DFT relaxed all but the 72 held atoms of the slab's 159 (Al₄₉C₄H₄₅N₆₀O), in a periodic cell of 10.56 by 9.95 Å at 118° (0.93 nm²) that is 32.5 Å high.", "dft": "Plane-wave PAW DFT in our DFT code, with a cutoff of 540 eV (around which the plane waves fade out), the Γ point alone, Gaussian smearing of 0.01 eV and a dipole correction. Each gas is one molecule in a box, at the same cutoff. Structures were converged on r²SCAN+rVV10's own forces, to 0.03 eV/Å unless a doubt says otherwise, by our optimiser, in which a learned potential only chooses the next point. Each energy is then a single point with a search for lower electronic states, magnetic ones included. The values in HSE06-D3(BJ), rev-vdW-DF2, RPBE and ωB97M-V are such single points on r²SCAN+rVV10's structures, and not those methods' own minima or saddles. RPBE has no dispersion term, so can put a state that dispersion binds, as it does a large adsorbed molecule, far too high.", "search": "Paths were searched with the potential PET-MAD (PET-MAD-S 1.6, learned from r²SCAN without spin), with D3(BJ) added. From 1 choice of reacting atoms it relaxed 295 poses with the bonds half made, tried to climb from 37 of them to saddles, and drove the bonds from 20 other starts, and found 37 paths, repeats included. A second learned potential made 151 further searches for saddles and relaxed 200 poses of the adsorbed gas. 6 of the lowest paths were then tried in DFT. The record gives one that runs downhill from the gas if there is one, and otherwise the lowest, preferring those without side reactions. Each saddle has a negative curvature in DFT, and was followed down on both sides. A lower path, or another reaction altogether, may exist. Any barrier between the gas and the path's start wasn't searched for in DFT.", "zero_point_terms": "They are harmonic, from the vibrations of 18 atoms at and around the reacting bonds, with all the others held. Each is for r²SCAN+rVV10's own states, and needn't suit a method whose value is between others.", "warnings": "The optimiser's points go through the program's interface for dynamics, which can warn of a trajectory's energy whenever the search jumps to an unrelated structure. A real change of electronic state at a given structure shows against its single point, and is then listed as a doubt."}, "known_errors": ["This sort of step missed our check against measurements. Against 4 measured apparent activation energies, of silanes with silica's OH and of water with Al–CH₃, with zero-point terms added, r²SCAN+rVV10 was off by 0.27 eV on average (31% of their mean size), and too low in 2. On the same structures the error was 0.26 eV (30%) in HSE06-D3(BJ), 0.28 eV (33%) in rev-vdW-DF2, 0.48 eV (56%) in RPBE. Of 5 differences over 0.3 eV between those cases, r²SCAN+rVV10 had the right sign in 3, and was off by 0.45 eV (55%) on average. One reference was measured in supercritical CO₂, and one is our slope through two measured rates. No barrier of a metal precursor, or on a nitride, was checked. As a rough test of energies, one molecule's ligand exchanges in r²SCAN+rVV10 released this share of a whole cycle's measured heat, which includes the film's condensation: 72% for Al₂O₃.", "In 97 random steps of this kind, searched with one potential, a second search with twice the tries found a path more than 0.1 eV lower, or one with no barrier, in 16, where barriers averaged 0.9 eV. Three slower ones hadn't ended, and neither search can find a mechanism that wasn't among its routes.", "On our structures, mostly of non-metals, VASP's single points repeated 133 of r²SCAN+rVV10's barriers to 0.008 eV on average (1% of their mean size), and 159 reaction energies to 0.012 eV (1%). A finer k-mesh moved such values by under 0.01 eV on average (under 1%), and by 0.17 eV at most.", "Energies are electronic ones, extrapolated to no smearing, with no zero-point, thermal or entropy terms and no spin–orbit coupling. They hold for this slab and coverage, and the slab's size wasn't varied for this case."], "doubts": ["Some of these results are doubtful; see the notes after them."], "reacting_bonds": {"site_and_mechanism": "at the grafted Al, with NH₃ passing the proton on", "bonds_to_form": ["H161–N164", "H165–C145", "Al144–N160"], "bonds_to_break": ["N164–H165", "N160–H161", "Al144–C145"]}, "outcome": "Two saddles were found on the path.", "values": [{"quantity": "barrier, for a later part of the step", "definition": "The energy of saddle 1 less that of the adsorbed complex. It's the path's largest rise from a minimum to a later saddle. The path itself starts 1.33 eV above the latter, and no barrier between those two was calculated.", "eV": {"r²SCAN+rVV10": 2.35, "HSE06-D3(BJ)": 2.51, "rev-vdW-DF2": 2.2, "RPBE": 1.76, "ωB97M-V": 2.64}, "agreement": "The slab's 4 methods with dispersion span 0.44 eV, or 19% of r²SCAN+rVV10's value.", "zero_point_term_to_add_eV": {"r²SCAN+rVV10": -0.12}}, {"quantity": "saddle's energy from the gas, for a later part of the step", "definition": "The energy of saddle 1 less that of the reactants apart. It's negative where the saddle lies below the gas's level.", "eV": {"r²SCAN+rVV10": 1.44, "HSE06-D3(BJ)": 1.61, "rev-vdW-DF2": 1.4, "RPBE": 1.8, "ωB97M-V": 1.77}, "agreement": "The slab's 4 methods with dispersion agree on the sign, and span 0.37 eV, or 26% of r²SCAN+rVV10's value. RPBE, without dispersion, has the same sign as r²SCAN+rVV10.", "zero_point_term_to_add_eV": {"r²SCAN+rVV10": 0.04}}, {"quantity": "reverse barrier, for a part of the step", "definition": "The energy of saddle 1 less that of the path's end. It's the largest such rise on the way back from the path's end.", "eV": {"r²SCAN+rVV10": 2.38, "HSE06-D3(BJ)": 2.47, "rev-vdW-DF2": 2.31, "RPBE": 2.37, "ωB97M-V": 2.61}, "agreement": "The slab's 4 methods with dispersion span 0.30 eV, or 13% of r²SCAN+rVV10's value.", "zero_point_term_to_add_eV": {"r²SCAN+rVV10": -0.08}}, {"quantity": "largest rise", "definition": "Each method's own largest rise from one state to a later one, between the reactants and the products, among the states that it calculated. In r²SCAN+rVV10 it's from the adsorbed complex to saddle 1.", "eV": {"r²SCAN+rVV10": 2.35, "HSE06-D3(BJ)": 2.51, "rev-vdW-DF2": 2.2, "RPBE": 1.8, "ωB97M-V": 2.64}, "agreement": "The slab's 4 methods with dispersion span 0.44 eV, or 19% of r²SCAN+rVV10's value.", "zero_point_term_to_add_eV": {"r²SCAN+rVV10": -0.12}}, {"quantity": "adsorption energy", "definition": "The energy of the adsorbed complex less that of the reactants apart. It's negative where the gas binds, before it reacts. Only places near the reacting sites were searched.", "eV": {"r²SCAN+rVV10": -0.91, "HSE06-D3(BJ)": -0.91, "rev-vdW-DF2": -0.8, "RPBE": 0.04, "ωB97M-V": -0.87}, "agreement": "The slab's 4 methods with dispersion agree on the sign, and span 0.11 eV, or 12% of r²SCAN+rVV10's value. RPBE, without dispersion, has the opposite sign to r²SCAN+rVV10.", "zero_point_term_to_add_eV": {"r²SCAN+rVV10": 0.16}}, {"quantity": "reaction energy", "definition": "The energy of the products apart less that of the reactants apart. It's negative where the step releases energy. The surface after was relaxed from this path's end, and may not be in its lowest form.", "eV": {"r²SCAN+rVV10": -0.24, "HSE06-D3(BJ)": -0.15, "rev-vdW-DF2": -0.29, "RPBE": -0.83, "ωB97M-V": -0.16}, "agreement": "The slab's 4 methods with dispersion agree on the sign, and span 0.14 eV, or 58% of r²SCAN+rVV10's value. RPBE, without dispersion, has the same sign as r²SCAN+rVV10.", "zero_point_term_to_add_eV": {"r²SCAN+rVV10": -0.02}}, {"quantity": "reaction energy to the lowest product found", "definition": "The same equation's energy, to the lowest product of a separate search over sites and conformers, which a learned potential proposed and DFT relaxed. No path to that product was calculated. This case's series take this value. Its route or site, before it relaxed: at the grafted Al, with NH₃ passing the proton on. In it Al144 is bonded to O152, N160, N93 and N106; N160 is bonded to H162, H163 and Al144.", "eV": {"r²SCAN+rVV10": -1.11, "HSE06-D3(BJ)": -1.05, "rev-vdW-DF2": -1.07, "RPBE": -1.07, "ωB97M-V": -1.06}, "agreement": "The slab's 4 methods with dispersion agree on the sign, and span 0.06 eV, or 5% of r²SCAN+rVV10's value. RPBE, without dispersion, has the same sign as r²SCAN+rVV10."}, {"quantity": "reaction energy before anything leaves", "definition": "The energy of the path's end less that of the reactants apart.", "eV": {"r²SCAN+rVV10": -0.94, "HSE06-D3(BJ)": -0.86, "rev-vdW-DF2": -0.91, "RPBE": -0.57, "ωB97M-V": -0.84}, "agreement": "The slab's 4 methods with dispersion agree on the sign, and span 0.10 eV, or 11% of r²SCAN+rVV10's value. RPBE, without dispersion, has the same sign as r²SCAN+rVV10.", "zero_point_term_to_add_eV": {"r²SCAN+rVV10": 0.12}}, {"quantity": "desorption energy of what leaves", "definition": "The energy of the products apart less that of the path's end. It includes the surface's relaxation afterwards, and no barrier to it was searched for.", "eV": {"r²SCAN+rVV10": 0.71, "HSE06-D3(BJ)": 0.71, "rev-vdW-DF2": 0.61, "RPBE": -0.26, "ωB97M-V": 0.68}, "agreement": "The slab's 4 methods with dispersion agree on the sign, and span 0.10 eV, or 14% of r²SCAN+rVV10's value. RPBE, without dispersion, has the opposite sign to r²SCAN+rVV10.", "zero_point_term_to_add_eV": {"r²SCAN+rVV10": -0.14}}], "notes": ["Where two minima follow each other on the path, the saddle between them wasn't located. They can differ in conformation or in bonding.", "No rate is given, since the barrier or the vibrations that were calculated don't support one."], "states": {"about": "All of these are r²SCAN+rVV10's, unless a key names another method. An atom's number is its place in the cell, and a bonded neighbour is any atom within about 1.3 times the sum of the covalent radii, which at a saddle can be a mere contact. Energies count from the surface before the step, with any arriving gas far away. An imaginary wavenumber is from DFT's curvature along a direction that the optimiser's model gave, so its size is a lower limit. Stiff vibrations are the harmonic ones above 1300 cm⁻¹, of the atoms around the reacting bonds alone. A slab's gap and edges are those of the whole thin slab at its k-points, surface states and underside included, so they aren't the material's own. Where a molecule has no bound empty level, its LUMO is a state of its box. The dipole is the whole cell's, and is positive where its positive end is on top.", "in_order": [{"state": "the surface before the step", "is": "a minimum", "lengths_Å": {"Al144–C145": 1.99}, "stiff_vibrations_per_cm": [1462, 1474, 1493, 2991, 3042, 3067, 3323, 3403], "bonded_neighbours_Å": {"Al144": "O152 1.77, N93 1.92, N106 1.94, C145 1.99", "C145": "H146 1.09, H147 1.10, H148 1.10, Al144 1.99"}, "bader_charges_e": {"Al144": 2.49, "C145": -0.71}, "gap_eV": {"r²SCAN+rVV10": 4.18, "HSE06-D3(BJ)": 4.95}, "band_edges_from_the_vacuum_eV": {"r²SCAN+rVV10": {"highest_filled": -5.23, "lowest_empty": -1.05}, "HSE06-D3(BJ)": {"highest_filled": -5.88, "lowest_empty": -0.93}}, "dipole_e_Å": 0.02}, {"state": "the first arriving gas", "is": "a molecule of NH₃", "lengths_Å": {"N160–H161": 1.01}, "stiff_vibrations_per_cm": [1670, 1671, 3475, 3592, 3594], "bonded_neighbours_Å": {"N160": "H163 1.01, H161 1.01, H162 1.01", "H161": "N160 1.01"}, "bader_charges_e": {"N160": -1.05, "H161": 0.35}, "homo_lumo_gap_eV": {"r²SCAN+rVV10": 6.23, "HSE06-D3(BJ)": 6.76}}, {"state": "the second arriving gas", "is": "a molecule of NH₃", "lengths_Å": {"N164–H165": 1.01}, "stiff_vibrations_per_cm": [1670, 1671, 3475, 3592, 3594], "bonded_neighbours_Å": {"N164": "H167 1.01, H165 1.01, H166 1.01", "H165": "N164 1.01"}, "bader_charges_e": {"N164": -1.05, "H165": 0.35}, "homo_lumo_gap_eV": {"r²SCAN+rVV10": 6.23, "HSE06-D3(BJ)": 6.76}}, {"state": "the adsorbed complex", "is": "a minimum off the path, the lowest that was found with the gas whole, which may lie at another site", "energy_eV": -0.91, "lengths_Å": {"H161–N164": 2.17, "N164–H165": 1.03, "N160–H161": 1.02, "H165–N109": 2.11, "N160–H102": 2.12}, "bonded_neighbours_Å": {"H102": "N100 1.02", "N109": "H111 1.02, H110 1.02, Al89 1.84", "N160": "H163 1.01, H162 1.02, H161 1.02", "H161": "N160 1.02", "N164": "H166 1.01, H167 1.02, H165 1.03", "H165": "N164 1.03"}, "bader_charges_e": {"H102": 0.41, "N109": -1.56, "N160": -1.15, "H161": 0.41, "N164": -1.15, "H165": 0.4, "sum over the atoms from the gas": -0.04}, "gap_eV": {"r²SCAN+rVV10": 4.09, "HSE06-D3(BJ)": 4.87}, "dipole_e_Å": -0.02, "other_bonds_since_the_reactants": "N103–Al144 formed"}, {"state": "the path's start", "is": "a minimum", "energy_eV": 0.42, "lengths_Å": {"H161–N164": 1.07, "H165–C145": 2.92, "Al144–N160": 1.88, "N164–H165": 1.08, "N160–H161": 1.76, "Al144–C145": 1.99}, "other_bonds_since_the_reactants": "N93–Al144 parted"}, {"state": "saddle 1", "is": "a saddle", "energy_eV": 1.44, "lengths_Å": {"H161–N164": 1.03, "H165–C145": 1.37, "Al144–N160": 1.84, "N164–H165": 1.38, "N160–H161": 2.09, "Al144–C145": 2.09}, "angles_deg": {"H165–N164–H161": 98, "N160–H161–N164": 133, "N164–H165–C145": 166, "Al144–C145–H165": 78, "H161–N160–Al144": 98, "C145–Al144–N160": 113}, "imaginary_wavenumber_per_cm": 1091, "bonded_neighbours_Å": {"Al144": "O152 1.73, N160 1.84, N106 1.89, C145 2.09", "C145": "H147 1.09, H146 1.10, H148 1.10, H165 1.37, Al144 2.09", "N160": "H162 1.01, H163 1.01, Al144 1.84", "H161": "N164 1.03", "N164": "H166 1.01, H161 1.03, H167 1.03", "H165": "C145 1.37"}, "bader_charges_e": {"Al144": 2.52, "C145": -0.73, "N160": -1.51, "H161": 0.45, "N164": -1.14, "H165": 0.41}, "gap_eV": {"r²SCAN+rVV10": 3.66, "HSE06-D3(BJ)": 4.31}, "dipole_e_Å": 0.38, "other_bonds_since_the_reactants": "N93–Al144 parted"}, {"state": "intermediate 1", "is": "a minimum", "energy_eV": 0.99, "lengths_Å": {"H161–N164": 1.01, "H165–C145": 1.1, "Al144–N160": 1.78, "N164–H165": 2.25, "N160–H161": 2.63, "Al144–C145": 2.37}, "other_bonds_since_the_reactants": "N93–Al144 parted"}, {"state": "intermediate 2", "is": "a minimum", "energy_eV": 0.96, "lengths_Å": {"H161–N164": 1.02, "H165–C145": 1.1, "Al144–N160": 1.78, "N164–H165": 2.89, "N160–H161": 2.34, "Al144–C145": 2.49}, "other_bonds_since_the_reactants": "N93–Al144 parted"}, {"state": "saddle 2", "is": "a saddle", "energy_eV": 1.0, "lengths_Å": {"H161–N164": 1.02, "H165–C145": 1.1, "Al144–N160": 1.79, "N164–H165": 2.36, "N160–H161": 2.54, "Al144–C145": 2.42}, "angles_deg": {"H165–N164–H161": 81, "N160–H161–N164": 134, "N164–H165–C145": 140, "Al144–C145–H165": 64, "H161–N160–Al144": 103, "C145–Al144–N160": 106}, "imaginary_wavenumber_per_cm": 64, "bonded_neighbours_Å": {"Al144": "O152 1.71, N160 1.79, N106 1.85, C145 2.42", "C145": "H147 1.09, H146 1.09, H165 1.10, H148 1.10, Al144 2.42", "N160": "H162 1.01, H163 1.01, Al144 1.79", "H161": "N164 1.02", "N164": "H166 1.01, H161 1.02, H167 1.02", "H165": "C145 1.10"}, "bader_charges_e": {"Al144": 2.53, "C145": -0.22, "N160": -1.56, "H161": 0.37, "N164": -1.12, "H165": 0.04}, "gap_eV": {"r²SCAN+rVV10": 3.67, "HSE06-D3(BJ)": 4.35}, "dipole_e_Å": 0.38, "other_bonds_since_the_reactants": "N93–Al144 parted"}, {"state": "intermediate 3", "is": "a minimum", "energy_eV": 0.97, "lengths_Å": {"H161–N164": 1.02, "H165–C145": 1.09, "Al144–N160": 1.78, "N164–H165": 2.77, "N160–H161": 2.4, "Al144–C145": 2.58}, "other_bonds_since_the_reactants": "N93–Al144 parted"}, {"state": "the path's end", "is": "a minimum", "energy_eV": -0.94, "lengths_Å": {"H161–N164": 1.02, "H165–C145": 1.09, "Al144–N160": 1.81, "N164–H165": 5.48, "N160–H161": 2.22, "Al144–C145": 4.7}, "bonded_neighbours_Å": {"Al144": "O152 1.73, N160 1.81, N106 1.90, N100 1.93", "C145": "H165 1.09, H148 1.09, H147 1.09, H146 1.09", "N160": "H163 1.01, H162 1.01, Al144 1.81", "H161": "N164 1.02", "N164": "H166 1.01, H167 1.02, H161 1.02", "H165": "C145 1.09"}, "bader_charges_e": {"Al144": 2.54, "C145": -0.02, "N160": -1.54, "H161": 0.4, "N164": -1.15, "H165": 0.0}, "gap_eV": {"r²SCAN+rVV10": 3.64, "HSE06-D3(BJ)": 4.31}, "dipole_e_Å": 0.28, "other_bonds_since_the_reactants": "N100–Al144 formed, and N93–Al144 parted"}, {"state": "the surface after the step", "is": "a minimum", "lengths_Å": {"Al144–N160": 1.8}, "stiff_vibrations_per_cm": [1574, 1579, 3089, 3355, 3545, 3626], "bonded_neighbours_Å": {"Al144": "O152 1.72, N160 1.80, N106 1.90, N100 1.94", "N160": "H163 1.01, H162 1.01, Al144 1.80"}, "bader_charges_e": {"Al144": 2.54, "N160": -1.55}, "gap_eV": {"r²SCAN+rVV10": 3.82, "HSE06-D3(BJ)": 4.55}, "band_edges_from_the_vacuum_eV": {"r²SCAN+rVV10": {"highest_filled": -5.11, "lowest_empty": -1.29}, "HSE06-D3(BJ)": {"highest_filled": -5.7, "lowest_empty": -1.15}}, "dipole_e_Å": 0.05, "other_bonds_since_the_reactants": "N100–Al144 formed, and N93–Al144 parted"}, {"state": "the first leaving gas", "is": "a molecule of CH₄", "lengths_Å": {"H165–C145": 1.09}, "bonded_neighbours_Å": {"C145": "H165 1.09, H146 1.09, H148 1.09, H147 1.09", "H165": "C145 1.09"}, "bader_charges_e": {"C145": 0.02, "H165": -0.01}, "homo_lumo_gap_eV": {"r²SCAN+rVV10": 9.74, "HSE06-D3(BJ)": 10.18}}, {"state": "the second leaving gas", "is": "a molecule of NH₃", "lengths_Å": {"H161–N164": 1.01}, "stiff_vibrations_per_cm": [1670, 1671, 3476, 3592, 3593], "bonded_neighbours_Å": {"H161": "N164 1.01", "N164": "H161 1.01, H167 1.01, H166 1.01"}, "bader_charges_e": {"H161": 0.35, "N164": -1.05}, "homo_lumo_gap_eV": {"r²SCAN+rVV10": 6.23, "HSE06-D3(BJ)": 6.76}}]}, "structures": {"about": "Positions in Å of the reacting groups and the atoms that hold them, with the vacuum along +z. The slab is periodic in its plane, so two bonded atoms may be printed a cell apart. The minima and saddles are r²SCAN+rVV10's.", "the path's start": "N100 0.47 2.45 19.27; N106 3.40 3.84 19.30; Al144 2.58 4.11 21.03; C145 0.88 5.13 21.10; H146 0.64 5.56 20.12; H147 0.91 5.97 21.80; H148 0.03 4.51 21.40; O152 2.37 2.52 21.70; N160 3.87 5.22 21.83; H161 3.42 6.78 21.17; H162 3.70 5.40 22.82; H163 4.83 4.91 21.78; N164 2.97 7.73 20.94; H165 2.07 7.69 20.36; H166 2.75 8.18 21.83; H167 3.53 8.41 20.36", "saddle 1": "N100 0.44 2.49 19.28; N106 3.56 3.84 19.28; Al144 3.03 4.05 21.08; C145 1.44 5.40 21.10; H146 1.00 6.27 20.60; H147 0.98 5.31 22.09; H148 1.04 4.58 20.48; O152 2.27 2.62 21.70; N160 4.50 4.67 22.00; H161 4.21 6.71 21.69; H162 4.54 4.47 22.99; H163 5.40 4.42 21.61; N164 3.41 7.27 21.37; H165 2.52 6.23 21.14; H166 3.07 7.84 22.13; H167 3.64 7.90 20.59", "saddle 2": "N100 0.44 2.72 19.30; N106 3.57 3.76 19.26; Al144 3.13 3.59 21.05; C145 1.27 5.09 21.38; H146 0.75 5.98 21.00; H147 0.75 4.65 22.22; H148 1.23 4.40 20.52; O152 2.26 2.24 21.61; N160 4.46 4.22 22.06; H161 4.32 6.74 21.69; H162 4.61 3.97 23.02; H163 5.33 4.49 21.63; N164 3.63 7.36 21.29; H165 2.25 5.49 21.67; H166 3.27 7.92 22.05; H167 4.08 8.02 20.64", "the path's end": "N100 0.34 2.61 19.34; N106 3.21 3.62 19.24; Al144 1.92 2.86 20.41; C145 -2.55 3.75 21.55; H146 -2.23 4.27 20.64; H147 -3.38 3.07 21.32; H148 -1.72 3.18 21.96; O152 2.59 1.31 20.77; N160 1.43 3.94 21.78; H161 2.52 5.77 21.17; H162 0.62 4.54 21.78; H163 1.77 3.85 22.72; N164 2.88 6.54 20.60; H165 -2.88 4.49 22.28; H166 3.03 7.34 21.22; H167 3.80 6.26 20.26"}, "notes_on_the_results": {"doubts": ["The path's start lies 1.33 eV above the adsorbed complex. No path up to it was converged, so a higher saddle may lie there. Or a much easier way may start from that complex.", "At the path's start N160–H161 parted already. No saddle was located for that, and one may lie higher."]}, "run_times": ["search for the lowest product with the learned potential PET-MAD and D3(BJ), 2 runs (164 to 167 atoms): 612 to 800 s each on 16 vCPUs (Intel Xeon).", "first guesses at the step's saddles with the learned potential PET-MAD and D3(BJ), 2 runs (164 to 167 atoms): 749 to 1,172 s each on 16 vCPUs (AMD EPYC).", "relaxations with a learned potential, and not DFT, 3 runs (158 to 167 atoms): 36 to 61 s each on one shared H100.", "checks of the proposed structures with the learned potential PET-MAD and D3(BJ), 3 runs (164 to 167 atoms): 36 to 2,921 s each on 8 vCPUs (AMD EPYC, Intel Xeon).", "r²SCAN+rVV10 relaxation in our DFT code, with the learned potential PET-MAD choosing the steps, 16 runs (144 to 167 atoms): 33 to 271 s each on 16 vCPUs (AMD EPYC, Intel Xeon).", "r²SCAN+rVV10 single point in our DFT code, with a search for lower electronic states, 23 runs (144 to 167 atoms): 36 to 295 s each on 16 vCPUs (AMD EPYC, Intel Xeon).", "r²SCAN+rVV10 relaxation of a molecule in our DFT code, with the learned potential PET-MAD choosing the steps, 5 runs (4 to 20 atoms): 14 to 46 s each on 8 vCPUs (AMD EPYC).", "r²SCAN+rVV10 single point of a molecule in our DFT code, with a search for lower electronic states, 5 runs (4 to 20 atoms): 15 to 35 s each on 8 vCPUs (AMD EPYC).", "search for the step's paths with the learned potential PET-MAD and D3(BJ) (167 atoms): 15,108 s on 16 vCPUs (Intel Xeon).", "searches for saddles and their ends with a learned potential, and not DFT, 3 runs (167 atoms): 39 to 1,129 s each on one shared H100.", "turning groups about their bonds, with no energies: 4 s on 4 vCPUs (AMD EPYC).", "r²SCAN+rVV10 search for saddles and their ends in our DFT code, with the learned potential PET-MAD choosing the steps (167 atoms): 5,826 s on 16 vCPUs (Intel Xeon).", "rev-vdW-DF2 single point in our DFT code, with a search for lower electronic states, 2 runs (158 to 159 atoms): 44 to 54 s each on 16 vCPUs (AMD EPYC).", "RPBE single point in our DFT code, with a search for lower electronic states, 2 runs (158 to 159 atoms): 25 to 28 s each on 16 vCPUs (AMD EPYC).", "HSE06-D3(BJ) single point in our DFT code, with a search for lower electronic states (158 atoms): 14 s on one H100.", "ωB97M-V single point in our DFT code, with a search for lower electronic states (158 atoms): 30 s on one H100.", "rev-vdW-DF2 single point of a molecule in our DFT code, with a search for lower electronic states, 3 runs (4 to 5 atoms): 10 to 16 s each on 8 vCPUs (AMD EPYC, Intel Xeon).", "RPBE single point of a molecule in our DFT code, with a search for lower electronic states, 3 runs (4 to 5 atoms): 6 to 9 s each on 8 vCPUs (AMD EPYC, Intel Xeon).", "HSE06-D3(BJ) single point of a molecule in our DFT code, with a search for lower electronic states, 3 runs (4 to 5 atoms): 11 to 18 s each on 8 vCPUs (AMD EPYC, Intel Xeon).", "ωB97M-V single point of a molecule in our DFT code, with a search for lower electronic states, 3 runs (4 to 5 atoms): 31 to 46 s each on 8 vCPUs (AMD EPYC).", "HSE06-D3(BJ) single point in our DFT code, with a search for lower electronic states (159 atoms): 13 s on one H200.", "ωB97M-V single point in our DFT code, with a search for lower electronic states (159 atoms): 32 s on one H200.", "rev-vdW-DF2 single points on 5 structures in our DFT code, with a search for lower electronic states (167 atoms): 245 s on 16 vCPUs (Intel Xeon).", "RPBE single points on 5 structures in our DFT code, with a search for lower electronic states (167 atoms): 154 s on 16 vCPUs (AMD EPYC).", "HSE06-D3(BJ) single points on 5 structures in our DFT code, with a search for lower electronic states (167 atoms): 75 s on one H100.", "ωB97M-V single points on 5 structures in our DFT code, with a search for lower electronic states (167 atoms): 127 s on one H100.", "r²SCAN+rVV10 force constants by finite differences in our DFT code, 6 runs (158 to 167 atoms): 412 to 1,477 s each on 16 vCPUs (AMD EPYC, Intel Xeon).", "r²SCAN+rVV10 force constants by finite differences in our DFT code, 3 runs (4 to 5 atoms): 44 to 76 s each on 8 vCPUs (AMD EPYC, Intel Xeon)."]}